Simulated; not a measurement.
{"formula": "C14H11NO", "space_group": "P2_1", "property": "refractive index and optical absorption", "method": {"name": "r²SCAN+rVV10 by independent particles, moved to HSE06's gap, without excitons, local fields, phonons or spin–orbit coupling", "program": "dft", "known_error": "In our tests on three crystals of molecules or rare-gas atoms the refractive index was 6 to 9% too high, partly because their relaxed cells are denser than the measured ones."}, "notes": ["Local fields, which are strong in a molecule or a molecular ion, would lower the index most along its bonds, and can halve the birefringence, though they hardly changed a carbonate's.", "The onsets rest on HSE06's gap, which is too narrow in such crystals, and leave out excitons, which lower a real edge and so take back much of that error, or reverse it. In our two tests, that gap lay 0.3 and 0.4 eV above the measured edge of absorption.", "Coordinates of k are in the reciprocal axes of the conventional cell.", "The remaining notes are on the crystal's structure and ground state.", "In a crystal of molecules, the gap in r²SCAN+rVV10 was typically 35 to 45% narrower than by G₀W₀ in our tests."], "structure": {"cell": {"a": 5.377, "b": 8.282, "c": 11.838, "beta": 91.01}, "sites": [["C", "2a", 0.0325, 0, 0.1655], ["C", "2a", 0.0196, 0.2108, 0.8488], ["C", "2a", 0.0636, 0.5511, 0.1748], ["C", "2a", 0.0739, 0.4797, 0.4206], ["C", "2a", 0.0918, 0.459, 0.5367], ["C", "2a", 0.1177, 0.8455, 0.1872], ["C", "2a", 0.1961, 0.5218, 0.8918], ["C", "2a", 0.242, 0.4405, 0.2266], ["C", "2a", 0.2457, 0.2337, 0.9079], ["C", "2a", 0.2555, 0.4159, 0.3502], ["C", "2a", 0.2902, 0.3728, 0.584], ["C", "2a", 0.3327, 0.3868, 0.929], ["C", "2a", 0.453, 0.3288, 0.3982], ["C", "2a", 0.4698, 0.3068, 0.5145], ["H", "2a", 0.0491, 0.011, 0.4099], ["H", "2a", 0.0811, 0.0474, 0.6153], ["H", "2a", 0.139, 0.1043, 0.1933], ["H", "2a", 0.181, 0.7549, 0.8836], ["H", "2a", 0.2918, 0.8273, 0.233], ["H", "2a", 0.3031, 0.3566, 0.6749], ["H", "2a", 0.3525, 0.1304, 0.937], ["H", "2a", 0.4056, 0.4047, 0.1798], ["H", "2a", 0.3764, 0.738, 0.4498], ["H", "2a", 0.4051, 0.7787, 0.6558], ["H", "2a", 0.5084, 0.4048, 0.9733], ["O", "2a", 0.293, 0.667, 0.9131], ["N", "2a", 0.0075, 0.906, 0.8345]], "relaxed_in": "r²SCAN+rVV10", "starting_structure": "a measured one from the Crystallography Open Database"}, "values": {"refractive_index_at_long_wavelengths": 1.83, "electronic_permittivity": 3.34, "refractive_index_at_589_nm": 1.9, "refractive_index_at_589_nm_by_polarisation": {"at 43° from c": 1.7, "at 44° from a": 1.94, "along b": 2.06}, "birefringence_at_long_wavelengths": 0.281, "birefringence_at_589_nm": 0.359, "abbe_number": 14, "onset_of_direct_absorption_at_1_per_μm_eV": 3.67, "onset_above_band_gap_eV": 0.03, "onset_of_direct_absorption_at_10_per_μm_eV": 3.96, "direct_absorption_at_589_nm_per_μm": 0, "efficiency_of_an_ideal_solar_cell_0.5_μm_thick_by_direct_absorption_percent": 0.6}, "ground_state": {"method": "r²SCAN+rVV10", "program": "dft", "energy_above_hull_meV_per_atom": 241, "magnetic_order": "none"}, "notes_on_the_results": {"notes": ["Every transition is moved up by 0.76 eV, which makes the least direct gap 3.67 eV, as in HSE06. The band gap in HSE06 is 3.64 eV, and without phonons nothing is absorbed between the two.", "The transition across r²SCAN+rVV10's least direct gap, at the zone-boundary point k = (0, 0, 0.5), is weak: its Kane energy 2|p|²/m is 0.27 eV, as a mean over polarisations. The first transition at that point whose mean Kane energy is 1 eV or more lies 0.33 eV higher.", "Some polarisation reaches 1 per μm at 3.67 eV, and at 4.05 eV all of them do, a spread of 0.37 eV. The first polarisation lies at 29° from a and the last at 40° from c, 78° apart.", "Up to 11 eV, the mean ε₂, smoothed by 0.1 eV, has 5 peaks, of which the lowest in energy and the most prominent are 5.8 at 4.1 eV, 5.0 at 5.6 eV, 3.8 at 6.2 eV and 1.2 at 7.7 eV."]}, "run_times": {"this_property": ["HSE06 single point with band energies (54 atoms, 24 k-points, bands at 5 k-points): 32 s on 32 vCPUs (AMD EPYC).", "r²SCAN+rVV10 single point with independent-particle optics (54 atoms, 36 k-points, 18-point k-mesh for the optics, 207 bands, k·p interpolation between the k-points): 22 s on 16 vCPUs (AMD EPYC).", "r²SCAN+rVV10 single point with independent-particle optics (54 atoms, 36 k-points, 1 k-point for the optics, 76 empty bands): 19 s on 16 vCPUs (AMD EPYC).", "Together these used 28 vCPU-minutes."]}}